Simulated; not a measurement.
{"material": "amorphous SiO₂/largely crystalline HfO₂ with an oxide layer of 75% Sc and 25% Al", "family": "dipole layers between amorphous silica and largely crystalline hafnia", "design": {"dopant": "Sc", "codopant": "Al", "share": 25}, "added_cations_1e14_per_cm2": {"Al": 1.81, "Sc": 5.44}, "method": "Learned potentials made this structure. NEP89 quenched the two films, and PET-MAD relaxed them, and then, with every mass set to 25 u, melted the middle of the stack at 5000 K, held it at 3200 K for 4.5 ps, cooled it to 1400 K in 9 ps and then to 100 K, and relaxed it. r²SCAN at 500 eV (PAW, Γ point, dipole correction) then relaxed it for up to 12 steps, towards 0.12 eV/Å. Atoms tagged 0 stayed where the potentials put them, and those tagged 2 moved as one body. The undoped stacks' and crystalline oxides' values were calculated beforehand in the DFT code, with the same PAW files. A threshold shift is the vacuum step of a blank, which is the same stack with a layer of HfO₂, less this stack's.", "check_against_measurements": "This method missed its check: for six elements, differences between mean shifts were 0.32 V off, where 0.25 was allowed and predicting no change gives 0.44. That supports a large change's direction, and not its size. The other quantities are unchecked. Measured with Al alone, in other stacks: +40 mV for each 10¹⁴/cm² (Suarez-Segovia et al., IEEE Electron Device Letters), and +0.12 V for 0.56 nm of its oxide (Zheng et al., IEEE Transactions on Electron Devices, 2022). Measured with Sc alone, in other stacks: −0.05 V for a whole film of its oxide, with fixed charge taken out (Adachi et al., ECS Transactions 11(4), 157, 2007).", "limits": "There is no silicon channel, gate metal or fixed charge, and the layer was put at the interface by hand. The potentials have no explicit long-range electrostatics. PET-MAD's energies favour large dipoles more than r²SCAN's do, so it probably exaggerates differences between layers. The slab's free faces can set its gap. The melt's height is fixed by an assumed volume for each oxide, which the added thickness mostly repeats.", "note": "This is one small glass. Its step scatters from glass to glass by 0.6 to 1.2 V, depending on the layer, so only the mean of many is a prediction. A state's shares are as the DFT code divides it among the atoms, and another division would give other shares.", "zero_of_the_shifts": "The blank only adds HfO₂ to HfO₂, which should shift nothing, yet its vacuum step lies 0.26 ± 0.05 V from that of the stack with no layer, for an unknown cause. So the zero of these shifts is unsure by about that much, and those from the blank were mostly more negative than the measured ones. This layer's mean shift is negative from the blank and positive from the stack with no layer, so the calculation doesn't show which way it moves a threshold.", "threshold_shift_of_all_cells_V": {"mean": -0.063, "standard_error": 0.067, "cells": 127, "mean_from_the_stack_with_no_layer": 0.198}, "r2SCAN": {"vacuum_step_hafnia_less_silica_eV": -0.669, "slab_gap_eV": 4.041, "highest_filled_state_shares": {"Si": 0.0, "O": 0.95, "Hf": 0.05, "Sc": 0.0, "Al": 0.0}, "lowest_empty_state_shares": {"Si": 0.02, "O": 0.2, "Hf": 0.01, "Sc": 0.77, "Al": 0.0}, "threshold_shift_V": 0.048, "largest_force_left_eV_per_angstrom": 0.17, "dopants": {"Al": {"effective_coordination_number": 4.88, "oxygen_bond_angstrom": 1.86, "share_of_its_oxygens_on_Si": 0.3, "share_of_its_oxygens_on_Hf": 0.9}, "Sc": {"effective_coordination_number": 4.6, "oxygen_bond_angstrom": 2.057, "share_of_its_oxygens_on_Si": 0.64, "share_of_its_oxygens_on_Hf": 0.52}}, "Si_O_Si_bridges": 38, "oxygens_on_one_Si": 20, "O_O_bonds": 0}, "structure_from_the_learned_potentials": {"cell_angstrom": [10.5, 10.5, 29.0], "elements": "Si O O Si Si O O O O Si O O O Si O Si O Si O O O O Si O Si Si Si Si O O Si O O O Si Si Si Si O O O O Si O O O Si O O O O O O O O Si O O O O O O O O O Si O Si O Si O Si O O O Hf O O Hf O Hf Hf Hf O O Hf Hf O Hf O O O Hf O Hf O O O O O Hf Hf O O Hf O Hf O O O O O O Hf Hf O O Hf O O O O O Hf O Hf O O O Hf O Hf O O O Hf Hf O O Hf O O O O O O O Sc O O Sc O Sc O Sc Sc O O O Al O Al Sc O", "tags": "01111010111010101101110001110011001101001000010100111111110111100010000121221121212121122221121111212221221111211112212212112222221221121211212111111111111111111111", "positions_angstrom": [[6.169, 8.598, 8.698], [0.582, 9.67, 12.388], [9.643, 3.18, 9.824], [1.154, 8.789, 11.187], [0.675, 0.658, 16.051], [3.147, 6.063, 6.939], [2.5, 4.947, 11.003], [7.966, 6.501, 6.196], [5.321, 8.294, 10.038], [8.104, 7.403, 12.471], [0.397, 1.509, 14.715], [3.481, 0.656, 8.359], [5.491, 0.045, 16.304], [1.668, 5.991, 7.629], [6.661, 6.716, 12.714], [1.436, 3.488, 6.33], [4.179, 6.988, 11.879], [4.51, 6.309, 15.394], [7.749, 8.847, 8.889], [9.009, 5.317, 15.993], [5.388, 1.142, 10.375], [1.31, 7.241, 11.66], [9.06, 3.06, 6.676], [9.16, 4.525, 7.32], [2.323, 1.757, 8.546], [9.955, 3.906, 11.205], [8.19, 2.497, 13.152], [1.42, 6.067, 10.591], [2.502, 4.258, 5.317], [5.231, 5.897, 5.539], [9.015, 7.948, 9.585], [9.03, 1.2, 12.656], [0.892, 1.212, 9.068], [1.892, 6.64, 9.109], [5.239, 5.908, 12.492], [9.961, 5.948, 14.799], [6.396, 6.218, 6.683], [4.284, 8.509, 11.294], [6.425, 4.864, 7.62], [9.197, 1.808, 7.709], [10.417, 0.912, 17.452], [5.918, 7.503, 7.538], [6.14, 3.351, 7.043], [2.119, 2.193, 6.994], [5.834, 2.175, 8.113], [2.797, 2.711, 9.81], [3.899, 4.96, 5.966], [2.777, 9.103, 10.862], [10.445, 3.09, 5.735], [4.702, 3.563, 6.294], [2.248, 0.446, 16.367], [5.068, 9.432, 12.383], [10.466, 5.346, 10.724], [0.784, 3.103, 11.798], [5.4, 4.519, 11.681], [2.3, 3.371, 11.217], [3.115, 2.833, 12.493], [8.858, 0.746, 10.043], [7.493, 2.953, 6.16], [9.637, 8.2, 17.632], [8.474, 7.177, 10.912], [10.446, 8.703, 9.975], [3.054, 5.954, 16.018], [9.209, 6.753, 8.527], [0.376, 6.528, 6.708], [5.028, 0.92, 8.777], [8.156, 9.058, 12.555], [9.854, 1.72, 9.191], [5.696, 10.062, 8.277], [9.309, 6.097, 7.078], [1.32, 4.409, 7.69], [0.315, 8.332, 16.539], [7.439, 10.215, 21.866], [5.721, 6.49, 19.869], [2.185, 2.48, 23.631], [5.689, 3.851, 22.156], [1.462, 8.778, 17.608], [9.243, 8.959, 20.011], [3.941, 6.435, 23.259], [2.162, 8.504, 20.073], [2.188, 3.85, 22.158], [5.698, 10.205, 18.353], [9.188, 9.102, 22.158], [5.802, 1.188, 19.72], [5.691, 5.29, 23.682], [7.499, 2.324, 19.445], [0.364, 7.719, 19.439], [7.437, 7.69, 21.674], [0.441, 6.436, 23.259], [0.436, 7.688, 21.674], [9.188, 7.731, 23.632], [5.66, 8.938, 20.077], [4.006, 1.797, 16.024], [5.69, 0.04, 23.681], [2.324, 4.79, 17.468], [4.252, 0.844, 14.28], [9.191, 3.702, 19.911], [9.156, 1.175, 19.672], [2.186, 7.73, 23.634], [7.526, 3.651, 17.838], [2.188, 9.1, 22.16], [7.44, 6.436, 23.258], [3.933, 7.688, 21.675], [9.315, 6.417, 19.825], [0.439, 1.187, 23.256], [0.438, 10.214, 21.868], [0.465, 2.234, 19.398], [7.334, 10.488, 14.636], [2.185, 3.46, 19.989], [3.996, 3.596, 17.928], [0.435, 2.438, 21.672], [2.564, 3.222, 15.726], [7.484, 6.013, 18.214], [9.374, 5.04, 18.332], [7.518, 7.523, 19.553], [9.188, 0.04, 23.682], [3.932, 2.438, 21.672], [5.583, 5.083, 18.479], [0.44, 4.966, 21.869], [2.189, 0.039, 23.682], [5.63, 5.544, 16.376], [5.686, 2.481, 23.627], [0.392, 7.11, 15.504], [4.006, 7.682, 19.619], [2.191, 5.288, 23.683], [3.939, 1.187, 23.257], [9.186, 2.481, 23.628], [3.939, 4.965, 21.868], [5.686, 7.731, 23.63], [9.189, 3.852, 22.156], [5.68, 3.67, 19.965], [7.439, 1.188, 23.255], [3.938, 10.214, 21.868], [4.719, 5.496, 13.982], [4.006, 1.041, 17.969], [5.688, 9.102, 22.157], [3.874, 2.327, 19.546], [7.434, 2.44, 21.671], [7.468, 0.998, 17.638], [5.407, 9.707, 14.394], [9.19, 5.29, 23.682], [7.268, 8.959, 18.149], [7.44, 4.967, 21.866], [3.986, 9.061, 18.158], [0.025, 9.66, 15.554], [8.064, 2.746, 14.733], [0.485, 3.61, 17.885], [7.211, 4.226, 15.95], [3.631, 5.974, 18.615], [0.407, 4.784, 14.212], [8.941, 10.163, 18.31], [6.781, 2.008, 12.469], [5.038, 2.604, 11.8], [8.798, 3.799, 12.33], [1.455, 3.147, 14.103], [9.64, 10.112, 13.612], [4.836, 7.891, 15.117], [0.805, 6.071, 18.271], [5.844, 2.625, 15.904], [2.591, 10.207, 18.023], [2.003, 0.892, 19.313], [6.944, 1.191, 15.901], [7.511, 0.34, 11.339], [9.102, 6.762, 13.617]]}, "structure_after_r2SCAN": {"cell_angstrom": [10.5, 10.5, 29.0], "elements": "Si O O Si Si O O O O Si O O O Si O Si O Si O O O O Si O Si Si Si Si O O Si O O O Si Si Si Si O O O O Si O O O Si O O O O O O O O Si O O O O O O O O O Si O Si O Si O Si O O O Hf O O Hf O Hf Hf Hf O O Hf Hf O Hf O O O Hf O Hf O O O O O Hf Hf O O Hf O Hf O O O O O O Hf Hf O O Hf O O O O O Hf O Hf O O O Hf O Hf O O O Hf Hf O O Hf O O O O O O O Sc O O Sc O Sc O Sc Sc O O O Al O Al Sc O", "tags": "01111010111010101101110001110011001101001000010100111111110111100010000121221121212121122221121111212221221111211112212212112222221221121211212111111111111111111111", "positions_angstrom": [[6.169, 8.598, 8.698], [0.462, 9.678, 12.255], [9.571, 3.171, 9.805], [1.126, 8.82, 11.096], [0.908, 1.105, 15.763], [3.147, 6.063, 6.939], [2.518, 5.014, 11.003], [7.966, 6.501, 6.196], [5.328, 8.313, 10.031], [7.988, 7.553, 12.378], [0.586, 2.096, 14.571], [3.481, 0.656, 8.359], [5.672, 0.412, 15.943], [1.668, 5.991, 7.629], [6.686, 6.633, 12.566], [1.436, 3.488, 6.33], [4.174, 6.992, 11.78], [4.683, 6.619, 15.223], [7.749, 8.847, 8.889], [9.229, 5.666, 15.771], [5.412, 1.116, 10.378], [1.273, 7.29, 11.629], [9.06, 3.06, 6.676], [9.16, 4.525, 7.32], [2.323, 1.757, 8.546], [9.988, 3.973, 11.113], [8.359, 2.546, 13.012], [1.423, 6.108, 10.58], [2.502, 4.258, 5.317], [5.231, 5.897, 5.539], [9.055, 8.002, 9.523], [9.198, 1.255, 12.535], [0.892, 1.212, 9.068], [1.892, 6.64, 9.109], [5.213, 5.881, 12.388], [10.107, 6.376, 14.578], [6.396, 6.218, 6.683], [4.239, 8.529, 11.246], [6.425, 4.864, 7.62], [9.197, 1.808, 7.709], [10.731, 1.317, 17.218], [5.918, 7.503, 7.538], [6.14, 3.351, 7.043], [2.119, 2.193, 6.994], [5.834, 2.175, 8.113], [2.819, 2.764, 9.745], [3.899, 4.96, 5.966], [2.748, 9.117, 10.778], [10.445, 3.09, 5.735], [4.702, 3.563, 6.294], [2.501, 0.836, 15.991], [4.944, 9.51, 12.319], [10.468, 5.398, 10.585], [0.811, 3.188, 11.678], [5.331, 4.426, 11.727], [2.339, 3.433, 11.143], [3.081, 2.931, 12.469], [8.887, 0.678, 9.957], [7.493, 2.953, 6.16], [9.883, 8.633, 17.349], [8.563, 7.328, 10.906], [10.502, 8.732, 9.822], [3.242, 6.397, 15.913], [9.209, 6.753, 8.527], [0.376, 6.528, 6.708], [5.028, 0.92, 8.777], [7.752, 9.198, 12.473], [9.854, 1.72, 9.191], [5.696, 10.062, 8.277], [9.309, 6.097, 7.078], [1.32, 4.409, 7.69], [0.55, 8.776, 16.253], [7.705, 10.698, 21.543], [5.994, 6.979, 19.577], [2.451, 2.963, 23.309], [5.955, 4.334, 21.834], [1.72, 9.211, 17.288], [9.51, 9.438, 19.691], [4.207, 6.918, 22.936], [2.426, 8.999, 19.749], [2.455, 4.333, 21.836], [5.939, 10.644, 18.042], [9.454, 9.585, 21.836], [6.016, 1.637, 19.411], [5.958, 5.773, 23.36], [7.721, 2.77, 19.165], [0.62, 8.178, 19.15], [7.703, 8.173, 21.352], [0.707, 6.92, 22.936], [0.702, 8.172, 21.352], [9.455, 8.214, 23.309], [5.909, 9.422, 19.749], [4.248, 2.195, 15.671], [5.956, 0.523, 23.359], [2.563, 5.172, 17.348], [4.76, 1.315, 13.824], [9.435, 4.155, 19.601], [9.389, 1.63, 19.363], [2.452, 8.213, 23.311], [7.697, 4.094, 17.573], [2.454, 9.584, 21.838], [7.706, 6.919, 22.936], [4.2, 8.172, 21.353], [9.562, 6.889, 19.543], [0.705, 1.67, 22.934], [0.705, 10.697, 21.546], [0.697, 2.668, 19.082], [7.68, 10.676, 14.556], [2.437, 3.953, 19.61], [4.306, 4.039, 17.676], [0.701, 2.921, 21.35], [2.827, 3.637, 15.519], [7.748, 6.474, 17.929], [9.614, 5.505, 18.054], [7.781, 7.987, 19.242], [9.455, 0.523, 23.36], [4.198, 2.921, 21.35], [5.854, 5.527, 18.234], [0.706, 5.449, 21.547], [2.456, 0.522, 23.36], [5.876, 5.91, 16.142], [5.952, 2.964, 23.305], [0.557, 7.559, 15.211], [4.261, 8.143, 19.312], [2.458, 5.771, 23.361], [4.205, 1.67, 22.934], [9.452, 2.964, 23.305], [4.205, 5.448, 21.546], [5.952, 8.214, 23.308], [9.455, 4.335, 21.834], [5.972, 4.123, 19.695], [7.706, 1.671, 22.932], [4.204, 10.697, 21.546], [4.709, 5.653, 13.911], [4.26, 1.482, 17.612], [5.954, 9.585, 21.835], [4.123, 2.753, 19.223], [7.7, 2.924, 21.349], [7.668, 1.433, 17.35], [5.748, 9.928, 14.146], [9.456, 5.773, 23.36], [7.517, 9.412, 17.824], [7.706, 5.45, 21.544], [4.235, 9.496, 17.823], [0.226, 10.115, 15.288], [8.222, 2.846, 14.596], [0.704, 4.041, 17.586], [7.408, 4.562, 15.688], [3.881, 6.391, 18.438], [0.525, 5.278, 13.871], [9.18, 10.616, 18.0], [6.962, 2.087, 12.298], [5.02, 2.439, 12.037], [8.88, 3.919, 12.28], [1.616, 3.65, 13.96], [9.499, 10.096, 13.496], [5.136, 8.159, 14.887], [1.044, 6.507, 18.025], [6.048, 3.009, 15.656], [2.844, 10.644, 17.687], [2.298, 1.369, 18.989], [7.191, 1.568, 15.611], [7.444, 0.442, 11.139], [9.079, 7.225, 13.564]]}, "run_times": ["melt and quench of 2 cells with the learned potential PET-MAD, 64 runs (164 atoms): 2,057 to 5,938 s each on 4 vCPUs (AMD EPYC, Intel Xeon).", "r²SCAN relaxation, 128 runs (164 atoms): 103 to 852 s each on 16 vCPUs (AMD EPYC, Intel Xeon).", "HSE06 single point, 4 runs (164 atoms): 403 to 654 s each on 16 vCPUs (AMD EPYC)."]}